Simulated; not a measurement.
{"property": "binding of a point defect to a dislocation", "host": "GaAs", "host_structure": "zinc-blende", "dislocation": "Frank partial of vacancy type", "burgers_vector": "1/3⟨111⟩, 3.27 Å long", "line": "⟨110⟩", "fault_plane": "{111}", "core": "Ga core", "form": "a bonding that the learned potential proposed, split or spread over 8 Å", "defect": "As vacancy", "series": ["Substitutes for As, and its vacancy, at the Frank partial of vacancy type (Ga core) in GaAs, by defect", "As vacancy at the dislocations of GaAs, by dislocation"], "definition": "The defect's energy in the perfect crystal less that at its best place found at the core, each over the same cell without it, so that a positive value means attraction. The defect is defined by the atoms added and removed, and may take any shape. The main value has the Fermi level at the middle of each method's own gap, and on each side the charge that HSE06 makes stable there, among those found. The cores' own bands keep their filling.", "cell": "A periodic cell of 616 atoms, 16.0 Å long along the line, has two straight dislocations of opposite sign, joined by a ribbon of intrinsic stacking fault. Each lies 18 Å from the nearest other, and the cell was strained to cancel its mean stress, except along the line. The two cores are chemically unlike, and can carry opposite charges, which shifts each one's electrostatic potential. One dislocation takes the defect.", "method": "Plane-wave PAW DFT in our DFT code, at 0 K, with no vibrations or spin–orbit coupling. Every run has a cutoff of 330 eV (the middle of its fade, and below the program's default for many elements), with our DFT code's larger frozen core for As, and Gaussian smearing of 0.01 eV. r²SCAN relaxed the structures, at its own lattice. The values in HSE06 and a dielectric-dependent r²SCAN hybrid (8.6% exact exchange, which is 1/ε∞ in r²SCAN) are single points on those. Each supercell's energy follows our DFT code's search for lower electronic states, magnetic ones included. The reference is a perfect supercell of 576 atoms with the same length along the line. Forces are under 0.02 eV/Å, at the k-point (¼, ¼, ¼). Charged cells have Kumagai and Oba's correction, with r²SCAN's static permittivity (a mean of 13.7), and the two cells are aligned by the potential at the atoms farthest from the cores. A charge counts only where our own test finds its carriers bound to the defect, and not spread through the cell or along a core. A carrier that only a hybrid's own relaxation would trap is missed.", "search": "At the core the learned potential PET-MAD made 61 relaxations, from unlike sites and from random leaps. At each charge of the main search another learned potential relaxed 41 starts. In 128 more in all, a neighbour had filled the vacancy. DFT relaxed 39 structures: the lowest of those and some sites picked for their strain or bonding, and at other charges its own lowest and some with a bond opened. The perfect crystal was searched likewise, with 32 in DFT.", "known_errors": "This kind of calculation missed its small check against measurements. In Si, r²SCAN binds neutral O 44% and neutral B 90% more strongly than measured, and neutral Au 53% more weakly, though measurements average over sites. A weaker check of sites, mostly against images of nitride alloys, passed with 9 of 10: in eight cases in GaN, AlN and diamond (four from one experiment) r²SCAN puts the solute on the observed side of the core, as its size alone would, and in GaN it picks the dislocation that gathers more Al, but not the one that gathers more Mg. Binding energies in other hosts, and the charge levels, are unchecked. In 15 repeats, a cell with 1.8 times the atoms changed r²SCAN's binding by 0.025 eV (3%) on average, and by up to 0.08 eV (20%) for a charged dopant in GaAs. In 5, a longer line changed it by 0.016 eV (1%) on average. In 29 random cases, two searches from different seeds, one twice as wide and neither with exchanges of atoms, gave main values within 0.05 eV in 25. For a vacancy and an interstitial in SiC they differed by 0.6 and 0.7 eV (19 and 66%). In 6 cases the energy at some charge differed by over 0.1 eV, so the other charges and the levels are less sure. On 67 bindings in 14 semiconductors, r²SCAN in VASP differed by 0.024 eV (2%) on average, and at most by 0.18 eV (43%), for Cu in InP. That leaves out five in which VASP ended in another spin state, and those in which it gave no value. In 58 tests of r²SCAN, PBEsol and RPBE on small cells, these settings gave forces within 0.5% of those at 600 eV with the default cores.", "doubts": ["A charged defect's binding here includes the electrostatic potential of a charged line, which depends on the distance to the other core, and in a real crystal on its screening."], "charge": {"at_the_core": -1, "in_the_perfect_crystal": 1}, "binding_energy_eV": {"r²SCAN": 2.06, "HSE06": 1.97, "dielectric-dependent r²SCAN hybrid": 2.13}, "agreement": "All find attraction. They span 0.16 eV, or 8% of their mean size.", "second_code": {"about": "r²SCAN single points on the same structures and k-points, in VASP at 520 eV with its own PAW files and from the same starting moments, with the charge +1 on both sides.", "binding_eV": {"VASP": 1.0, "our DFT code": 1.02}}, "by_charge": {"+3": {"r²SCAN at the core": "5 Ga at 2.94–3.17 Å from the defect's middle, 0.0 μB, but not stable while the clean core is neutral, so the core itself may hold these carriers", "r²SCAN in the perfect crystal": "4 Ga at 2.98 Å from the defect's middle, 0.0 μB, and metastable, as freeing carriers to a band gains 0.31 eV"}, "+2": {"r²SCAN at the core": "leaves holes in a band", "r²SCAN in the perfect crystal": "4 Ga at 2.69–2.74 Å from the defect's middle, 1.0 μB, and metastable, as freeing carriers to a band gains 0.28 eV"}, "+1": {"r²SCAN at the core": "2 Ga at 1.90–1.98 Å from the defect's middle, 0.0 μB, and metastable, as freeing carriers to a band gains 0.09 eV", "r²SCAN in the perfect crystal": "2 Ga at 2.01–2.03 Å from the defect's middle, 0.0 μB"}, "0": {"r²SCAN at the core": "4 Ga at 2.05–2.55 Å from the defect's middle, 1.0 μB, and metastable, as freeing carriers to a band gains 0.56 eV", "r²SCAN in the perfect crystal": "3 Ga at 1.98–2.28 Å from the defect's middle, 1.0 μB"}, "−1": {"r²SCAN at the core": "1 Ga + 1 As at 0.56–1.94 Å from the defect's middle, 0.0 μB", "r²SCAN in the perfect crystal": "4 Ga at 2.05–2.06 Å from the defect's middle, 0.0 μB", "binding_eV": {"r²SCAN": 2.18, "HSE06": 2.13}}, "−2": {"r²SCAN at the core": "1 As + 1 Ga at 2.02–2.50 Å from the defect's middle, 1.0 μB, but not stable while the clean core is neutral, so the core itself may hold these carriers", "r²SCAN in the perfect crystal": "3 As + 1 Ga at 2.18–2.43 Å from the defect's middle, 1.0 μB, and metastable, as freeing carriers to a band gains 0.15 eV"}, "−3": {"r²SCAN at the core": "1 As + 1 Ga at 2.01–2.51 Å from the defect's middle, 0.0 μB, but not stable while the clean core is neutral, so the core itself may hold these carriers", "r²SCAN in the perfect crystal": "3 As + 1 Ga at 2.17–2.51 Å from the defect's middle, 0.0 μB"}}, "charge_levels": {"about": "Transitions between the charges that count, in eV above the perfect crystal's valence edge, so with no shallow, hydrogen-like ones. HSE06 has only the charges that r²SCAN makes stable, or nearly so, in or near its gap, at the core or in the crystal. The core's are given only within the window in which the clean core stays neutral, as judged by the clean array's bands and by opening a bond to trap two carriers.", "r²SCAN": {"crystal's_gap": 0.96, "in_the_perfect_crystal": {"+1/−1": 0.54, "−1/−3": 0.85}, "window": [0.09, 0.85], "at_the_core": "none found", "binding_eV_with_the_Fermi_level_at_the_window's_ends": [1.29, 2.18]}, "HSE06": {"crystal's_gap": 1.36, "in_the_perfect_crystal": {"+3/+1": 0.07, "+1/−1": 0.76, "−1/−3": 1.17}, "window": [0.1, 1.22], "at_the_core": {"+1/−1": 0.23}, "binding_eV_with_the_Fermi_level_at_the_window's_ends": [1.06, 2.06]}}, "by_place": {"about": "r²SCAN's binding at each unlike place that it relaxed, with the charge +1 there and in the perfect crystal. It leaves out 1 where the defect didn't hold that charge or the other dislocation changed, which may be lower.", "columns": ["x from the core's middle (Å)", "y", "the clean site's volume (% over the crystal's)", "nearest atoms", "binding (eV)"], "rows": [[0.0, 5.6, -0.9, "2 Ga at 1.90–1.98 Å from the defect's middle", 1.02], [-1.0, -0.5, -3.0, "2 Ga at 2.03–2.13 Å from the defect's middle", 0.99], [3.1, -2.8, 5.3, "3 Ga at 1.77–2.73 Å from the defect's middle", 0.99], [-1.0, -0.5, -7.1, "2 Ga at 2.02–2.14 Å from the defect's middle", 0.93], [-1.0, -0.5, -3.0, "2 Ga at 2.18–2.37 Å from the defect's middle", 0.91], [14.7, -5.6, 0.1, "2 Ga at 2.01–2.04 Å from the defect's middle", 0.0, "between the dislocations"]]}, "structures_in_r²SCAN": {"about": "Of the main states. Atoms are given in Å from the middle of the defect, with z along the line, and at the core y normal to {111}. The crystal's nearest neighbours are 2.45 Å apart.", "clean_core": {"period_ang": 8.02, "in_8.02_ang_of_line": {"rings_of_3_4_5_or_7_atoms": {"4": 2, "5": 7, "7": 6}, "atoms_without_their_four_usual_neighbours": {"As bonded to 5 Ga": 2, "Ga bonded to 3 As and 1 Ga": 6}}, "shortest_and_longest_bonds_ang": {"Ga–As": [2.38, 2.72], "Ga–Ga": [2.4, 2.47]}, "least_and_greatest_bond_angle_deg": [75, 157]}, "at_the_core": {"ang_from_the_core's_middle": 0.8, "side": "away from the extra half-plane (stretched)", "nearest_atoms": "1 Ga + 1 As at 0.56–1.94 Å from the defect's middle", "moment_added_to_the_cell_muB": 0.0, "charge_correction_eV": 0.04, "atoms": ["Ga 0.56 0.03 0.03", "As -1.92 -0.30 0.03", "As 1.08 1.87 -1.81", "As 1.07 1.87 1.86", "Ga 2.29 -2.00 0.03", "Ga 1.08 -2.45 -1.99", "Ga 1.08 -2.45 2.06", "Ga -2.18 -2.70 0.03", "Ga -0.84 3.34 -1.22", "Ga -0.84 3.34 1.26", "Ga 2.49 2.71 0.02", "Ga -3.07 0.42 -2.03", "Ga -3.07 0.43 2.09", "As -1.12 -3.43 -2.03", "As -1.11 -3.46 2.08"]}, "in_the_perfect_crystal": {"nearest_atoms": "2 Ga at 2.01–2.03 Å from the defect's middle", "ang_off_its_site": 0.0, "host_atoms_that_moved_over_0.3_bonds": 0, "moment_added_to_the_cell_muB": 0.0, "charge_correction_eV": 0.06, "atoms": ["Ga -0.98 0.44 -1.70", "Ga -0.12 -2.01 -0.21", "Ga 2.68 0.94 -0.01", "Ga -1.36 0.94 2.33", "As -1.11 3.04 -1.91", "As 1.07 -3.11 1.84", "As -3.42 -0.03 -1.97", "As 0.00 -0.03 -3.95", "As -2.29 -3.22 -0.03", "As 1.13 -3.22 -2.01", "As 2.31 3.31 0.01", "As 3.48 -0.01 2.04", "As -1.15 3.31 2.01", "As 0.03 -0.02 4.05", "As 3.49 -0.02 -2.05", "As -3.52 -0.03 2.00"]}}, "run_times": ["r²SCAN relaxation of the host alone in the dipole's cell, with a search for lower electronic states, in our DFT code (616 atoms): 56 s on one H200.", "a search of a defect's sites and shapes, with the learned potential PET-MAD, 2 runs (576 to 616 atoms): 209 to 463 s each on 16 vCPUs (AMD EPYC, Intel Xeon).", "r²SCAN relaxation of the defect in the dipole's cell, with a search for lower electronic states, in our DFT code, 39 runs (615 atoms): 56 to 212 s each on one H100.", "relaxations with a learned potential, and not DFT, 22 runs (575 to 615 atoms): 4 to 28 s each on one shared H100.", "HSE06 single point of the defect in the dipole's cell, with a search for lower electronic states, in our DFT code, 4 runs (615 atoms): 120 to 124 s each on one H100.", "HSE06 single point of the host alone in the dipole's cell, with a search for lower electronic states, in our DFT code (616 atoms): 108 s on one H200.", "r²SCAN relaxation of carriers that the clean core traps, in the dipole's cell, with a search for lower electronic states, in our DFT code, 2 runs (616 atoms): 59 to 102 s each on one H200.", "HSE06 single point of carriers that the clean core traps, in the dipole's cell, with a search for lower electronic states, in our DFT code (616 atoms): 102 s on one H200.", "dielectric-dependent r²SCAN hybrid single point of the defect in the dipole's cell, with a search for lower electronic states, in our DFT code (615 atoms): 156 s on one H100.", "dielectric-dependent r²SCAN hybrid single point of the host alone in the dipole's cell, with a search for lower electronic states, in our DFT code (616 atoms): 134 s on one H200.", "r²SCAN relaxation of the host alone in the perfect supercell, with a search for lower electronic states, in our DFT code (576 atoms): 41 s on one H100.", "r²SCAN relaxation of the defect in the perfect supercell, with a search for lower electronic states, in our DFT code, 32 runs (575 atoms): 48 to 153 s each on one H100.", "HSE06 single point of the defect in the perfect supercell, with a search for lower electronic states, in our DFT code, 4 runs (575 atoms): 97 to 100 s each on one H100.", "HSE06 single point of the host alone in the perfect supercell, with a search for lower electronic states, in our DFT code (576 atoms): 87 s on one H200.", "dielectric-dependent r²SCAN hybrid single point of the defect in the perfect supercell, with a search for lower electronic states, in our DFT code (575 atoms): 127 s on one H100.", "dielectric-dependent r²SCAN hybrid single point of the host alone in the perfect supercell, with a search for lower electronic states, in our DFT code (576 atoms): 114 s on one H200."]}